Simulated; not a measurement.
{"material": "amorphous Y₂O₃ on Si", "family": "amorphous oxides melted in DFT on cubic channels", "design": {"channel": "Si", "host": "Y", "guest": null, "share": 0.4, "nitrogen": 0}, "what": "one periodic stack of partly crystallised Y₂O₃ and Si(001), with two interfaces", "formula": "Y44O82Si88", "method": "A stack is periodic, with two abrupt interfaces on Si(001), and has no native oxide, interlayer, hydrogen or fixed charge. The insulator has just enough extra anions to take the electrons of the faces' cut bonds. The insulator was first melted and quenched between the faces by the learned potential PET-MAD. It was melted again by Langevin dynamics in r²SCAN (420 eV, Γ point, steps of 3 fs, every mass set to 25 u), for 3.6 ps at 4500 K, and cooled over 8.1 ps. The channel was held as the potential had left it, and its outer three planes were freed below 1100 K. Then r²SCAN relaxed it for up to about eight steps at one k-point, with the channel's inner planes held, and lined up the two sides by the potentials at their atoms. The insulator's edges are medians over 6 cells of the glass alone, which PET-MAD quenched and r²SCAN relaxed. They are from PBE0 with 1/ε∞ of exact exchange, in one snapshot of PET-MAD's zero-point and 300 K vibrations. The channel's edges are HSE06's at r²SCAN's lattice, with the valence edge raised as spin–orbit coupling raises r²SCAN's. The code is our DFT code, but for the channel's lattice and spin–orbit shift and the glass's ε∞, which are VASP's.", "check_against_measurements": {"summary": "This method failed its check, on eight pairs whose measured values were already known, all by internal photoemission in one group. The insulator's conduction edge over the channel's valence edge was 0.46 eV off about its mean miss (root mean square), where 0.35 was asked. The same stacks gave about 0.6 without the DFT melt, and one value for every pair would give 0.22. The edge lay 0.4 eV too low on silicon, on average, with ZrO₂'s 0.9 eV too low, and 0.4 eV too high on Ge and GaAs. Barriers for holes weren't scored. The channel's gap, which the barrier for electrons subtracts, is unchecked, as are the density, the permittivity and the bonds.", "properties": {}}, "caveats": ["The channel's faces keep much of the shape that the potential gave them. In trials, about three quarters of silicon's bonds to the insulator outlasted the DFT melt, and a third of Ge's and GaAs's. A silica-rich glass may melt only in part, as half or more of a silica layer's bonds outlasted it too.", "A stack has a gap if r²SCAN gives it over 0.3 eV at its one k-point. The others are averaged in, and the mean is unsound if they are the majority.", "By our own rule, a cell is partly crystallised if its cations' strongest Bragg peak is over half a perfect crystal's. Glassy ones have 0.15 to 0.4 of it, and some lie between.", "The hybrid's gaps of these glasses can miss those of real films by about 2 eV either way. Silica's is 9.9 eV against a measured 8.9 (Afanas'ev and Stesmans, 2000)."], "caution": "Some of these results are doubtful; see the notes after them.", "against_photoemission": "In this design's mean, the insulator's conduction edge over the channel's valence edge is 0.25 eV below the median of 2 series of measurements (whose values span 0.4 eV), and the barrier for holes is within 0.1 eV of the median of 2 series of measurements (whose values span 0.8 eV). Without the DFT melt, the insulator's conduction edge over the channel's valence edge is 0.16 eV below the median of 2 series of measurements (whose values span 0.4 eV), and the barrier for holes is 0.18 eV below the median of 2 series of measurements (whose values span 0.8 eV).", "this_stack": {"electron_barrier_ev": 2.087, "hole_barrier_ev": 2.259, "r2scan_gap_at_one_k_point_ev": 1.265}, "mean_of_all_stacks": {"electron_barrier_ev": 1.547, "hole_barrier_ev": 2.798, "percent_with_a_gap": 100.0}, "partly_crystallised": true, "strongest_bragg_peak_of_the_cations": 0.715, "mean_atom_of_the_channel_faces": {"bonds_to_insulator_anions": 2.0, "bonds_to_insulator_cations": 0.0, "bonds_along_the_face": 0.0, "share_with_under_four_bonds": 0.0}, "largest_force_left_ev_angstrom": 0.102, "without_the_dft_melt": {"electron_barrier_ev": 1.913, "hole_barrier_ev": 2.433}, "share_of_face_bonds_that_outlasted_the_dft_melt": 0.59, "share_of_insulator_bonds_that_outlasted_it": 0.24, "oxygen_oxygen_bonds": 0, "structure_from_learned_potential": {"lattice_angstrom": [[10.88, 0.0, 0.0], [0.0, 10.88, 0.0], [0.0, 0.0, 30.685]], "sites_fractional": [["Si", 0.007, 0.0456, 0.4443], ["Si", 0.2369, 0.2368, 0.4414], ["Si", 0.9872, 0.4672, 0.4434], ["Si", 0.2687, 0.7537, 0.4474], ["Si", 0.4787, 0.9697, 0.4456], ["Si", 0.7611, 0.276, 0.4456], ["Si", 0.5246, 0.5368, 0.4446], ["Si", 0.7376, 0.738, 0.4421], ["Si", 0.1265, 0.3717, 0.3964], ["Si", 0.3807, 0.1222, 0.4014], ["Si", 0.1162, 0.8742, 0.4069], ["Si", 0.3769, 0.6283, 0.3985], ["Si", 0.6234, 0.3843, 0.4012], ["Si", 0.8674, 0.1379, 0.3978], ["Si", 0.6233, 0.8736, 0.3988], ["Si", 0.8809, 0.6216, 0.4017], ["Si", 0.9995, 0.2501, 0.3526], ["Si", 0.2469, 0.9969, 0.3579], ["Si", 0.0014, 0.7515, 0.3572], ["Si", 0.2518, 0.5016, 0.3547], ["Si", 0.502, 0.252, 0.3567], ["Si", 0.7489, 0.0014, 0.3554], ["Si", 0.4999, 0.7515, 0.3534], ["Si", 0.752, 0.502, 0.3554], ["Si", 0.125, 0.125, 0.3102], ["Si", 0.375, 0.375, 0.3102], ["Si", 0.125, 0.625, 0.3102], ["Si", 0.375, 0.875, 0.3102], ["Si", 0.625, 0.125, 0.3102], ["Si", 0.875, 0.375, 0.3102], ["Si", 0.625, 0.625, 0.3102], ["Si", 0.875, 0.875, 0.3102], ["Si", 0.0, 0.0, 0.2659], ["Si", 0.25, 0.25, 0.2659], ["Si", 0.0, 0.5, 0.2659], ["Si", 0.25, 0.75, 0.2659], ["Si", 0.5, 0.0, 0.2659], ["Si", 0.75, 0.25, 0.2659], ["Si", 0.5, 0.5, 0.2659], ["Si", 0.75, 0.75, 0.2659], ["Si", 0.125, 0.375, 0.2216], ["Si", 0.375, 0.125, 0.2216], ["Si", 0.125, 0.875, 0.2216], ["Si", 0.375, 0.625, 0.2216], ["Si", 0.625, 0.375, 0.2216], ["Si", 0.875, 0.125, 0.2216], ["Si", 0.625, 0.875, 0.2216], ["Si", 0.875, 0.625, 0.2216], ["Si", 0.0, 0.25, 0.1773], ["Si", 0.25, 0.0, 0.1773], ["Si", 0.0, 0.75, 0.1773], ["Si", 0.25, 0.5, 0.1773], ["Si", 0.5, 0.25, 0.1773], ["Si", 0.75, 0.0, 0.1773], ["Si", 0.5, 0.75, 0.1773], ["Si", 0.75, 0.5, 0.1773], ["Si", 0.125, 0.125, 0.133], ["Si", 0.375, 0.375, 0.133], ["Si", 0.125, 0.625, 0.133], ["Si", 0.375, 0.875, 0.133], ["Si", 0.625, 0.125, 0.133], ["Si", 0.875, 0.375, 0.133], ["Si", 0.625, 0.625, 0.133], ["Si", 0.875, 0.875, 0.133], ["Si", 0.0015, 0.9978, 0.0861], ["Si", 0.2523, 0.2488, 0.0886], ["Si", 0.0012, 0.5003, 0.0887], ["Si", 0.2559, 0.7432, 0.0871], ["Si", 0.4995, 0.0006, 0.0903], ["Si", 0.7525, 0.2477, 0.0859], ["Si", 0.5013, 0.499, 0.0844], ["Si", 0.7511, 0.7487, 0.0884], ["Si", 0.1287, 0.3741, 0.045], ["Si", 0.38, 0.1254, 0.0451], ["Si", 0.1311, 0.8685, 0.0434], ["Si", 0.3791, 0.6238, 0.0365], ["Si", 0.6239, 0.3689, 0.0388], ["Si", 0.8796, 0.1212, 0.039], ["Si", 0.6205, 0.8733, 0.0467], ["Si", 0.878, 0.6272, 0.0432], ["Si", 0.9932, 0.272, 0.9977], ["Si", 0.2699, 0.9865, 0.0023], ["Si", 0.0263, 0.7276, 0.9974], ["Si", 0.231, 0.5057, 0.9957], ["Si", 0.5181, 0.217, 0.9948], ["Si", 0.7256, 0.0073, 0.0009], ["Si", 0.4851, 0.7831, 0.9952], ["Si", 0.7749, 0.4804, 0.9997], ["O", 0.0647, 0.4992, 0.487], ["O", 0.3333, 0.5941, 0.6384], ["O", 0.8021, 0.6494, 0.6908], ["O", 0.9099, 0.486, 0.6212], ["O", 0.2319, 0.5379, 0.8447], ["Y", 0.9413, 0.4822, 0.5488], ["O", 0.6275, 0.0822, 0.5707], ["O", 0.9997, 0.8053, 0.6371], ["O", 0.2751, 0.8401, 0.6064], ["O", 0.5775, 0.0597, 0.8739], ["O", 0.4114, 0.6181, 0.7875], ["Y", 0.1749, 0.2629, 0.7237], ["O", 0.4357, 0.3775, 0.5641], ["O", 0.9266, 0.5242, 0.7841], ["Y", 0.2773, 0.0542, 0.6377], ["O", 0.1182, 0.6189, 0.6838], ["Y", 0.1364, 0.1268, 0.5343], ["Y", 0.2976, 0.5964, 0.7183], ["Y", 0.4914, 0.1898, 0.5356], ["O", 0.2495, 0.4507, 0.9469], ["Y", 0.0742, 0.3159, 0.6201], ["O", 0.0961, 0.1036, 0.6058], ["O", 0.0, 0.3263, 0.6849], ["O", 0.3816, 0.893, 0.9815], ["O", 0.7665, 0.9327, 0.9567], ["O", 0.4461, 0.0582, 0.7684], ["O", 0.1299, 0.1338, 0.454], ["O", 0.1463, 0.9315, 0.5231], ["Y", 0.4377, 0.9108, 0.9005], ["Y", 0.6192, 0.5621, 0.7094], ["O", 0.0434, 0.2684, 0.9477], ["O", 0.3335, 0.0856, 0.5599], ["Y", 0.6688, 0.8747, 0.5432], ["Y", 0.6313, 0.0608, 0.6467], ["O", 0.3778, 0.2784, 0.8622], ["O", 0.4841, 0.7099, 0.6994], ["Y", 0.5228, 0.2405, 0.7318], ["O", 0.75, 0.7383, 0.8656], ["O", 0.451, 0.4382, 0.7107], ["Y", 0.8614, 0.1916, 0.7163], ["O", 0.731, 0.6785, 0.5602], ["O", 0.2748, 0.2826, 0.4908], ["O", 0.9836, 0.7692, 0.9483], ["Y", 0.0687, 0.4187, 0.8175], ["Y", 0.7444, 0.4066, 0.7983], ["O", 0.6896, 0.5879, 0.7739], ["O", 0.6135, 0.2488, 0.7964], ["O", 0.887, 0.3219, 0.8414], ["O", 0.5199, 0.0001, 0.4955], ["Y", 0.742, 0.3665, 0.6366], ["Y", 0.4144, 0.401, 0.6372], ["Y", 0.9701, 0.5232, 0.7134], ["Y", 0.8913, 0.3768, 0.9101], ["Y", 0.7899, 0.8445, 0.7205], ["O", 0.1425, 0.0148, 0.8001], ["Y", 0.2764, 0.7405, 0.8227], ["O", 0.1267, 0.617, 0.984], ["O", 0.7444, 0.2449, 0.9132], ["O", 0.557, 0.7639, 0.9487], ["Y", 0.3871, 0.4313, 0.8136], ["O", 0.1647, 0.4598, 0.7512], ["O", 0.6752, 0.0898, 0.719], ["Y", 0.9715, 0.8404, 0.5221], ["O", 0.9898, 0.2738, 0.5522], ["O", 0.4542, 0.9571, 0.6627], ["O", 0.6023, 0.5202, 0.6288], ["Y", 0.3337, 0.8816, 0.538], ["O", 0.3347, 0.2746, 0.769], ["O", 0.6299, 0.8497, 0.7662], ["O", 0.1411, 0.2514, 0.8533], ["Y", 0.9902, 0.1305, 0.8271], ["Y", 0.1527, 0.6116, 0.905], ["Y", 0.2688, 0.4774, 0.5195], ["O", 0.8104, 0.0407, 0.8255], ["O", 0.9785, 0.0441, 0.8928], ["Y", 0.4494, 0.7579, 0.6313], ["O", 0.1515, 0.472, 0.5768], ["Y", 0.9177, 0.6969, 0.8236], ["O", 0.993, 0.6769, 0.5615], ["O", 0.7584, 0.5333, 0.95], ["O", 0.79, 0.816, 0.4832], ["Y", 0.6278, 0.0348, 0.8018], ["O", 0.3668, 0.8694, 0.4572], ["O", 0.4544, 0.2518, 0.9487], ["O", 0.74, 0.3786, 0.5615], ["O", 0.9267, 0.0007, 0.7048], ["O", 0.6983, 0.2149, 0.4883], ["O", 0.7388, 0.88, 0.6447], ["Y", 0.1224, 0.9209, 0.9047], ["O", 0.1984, 0.0506, 0.9625], ["Y", 0.4432, 0.8845, 0.7337], ["O", 0.5796, 0.4626, 0.8453], ["Y", 0.1446, 0.6709, 0.6168], ["O", 0.9464, 0.0503, 0.4928], ["Y", 0.3069, 0.1228, 0.8178], ["O", 0.5525, 0.2498, 0.653], ["O", 0.2554, 0.2734, 0.6519], ["Y", 0.242, 0.233, 0.9168], ["Y", 0.7803, 0.0567, 0.8973], ["O", 0.083, 0.7693, 0.8529], ["O", 0.737, 0.371, 0.7162], ["O", 0.0048, 0.2344, 0.7647], ["O", 0.9842, 0.5349, 0.8778], ["Y", 0.6012, 0.5262, 0.5549], ["Y", 0.8369, 0.6953, 0.6215], ["O", 0.2575, 0.6901, 0.4954], ["Y", 0.5862, 0.6856, 0.8198], ["O", 0.9426, 0.7942, 0.7622], ["Y", 0.0974, 0.9182, 0.7409], ["O", 0.2615, 0.7938, 0.7498], ["O", 0.6348, 0.6351, 0.4592], ["O", 0.8722, 0.3758, 0.4608], ["O", 0.1993, 0.0558, 0.7013], ["O", 0.2798, 0.7739, 0.9008], ["O", 0.4996, 0.7815, 0.5619], ["O", 0.452, 0.8387, 0.8353], ["O", 0.8816, 0.3756, 0.99], ["O", 0.6203, 0.1071, 0.9846], ["Y", 0.5643, 0.2758, 0.8837], ["O", 0.2882, 0.0371, 0.8842], ["Y", 0.7639, 0.7325, 0.9339], ["Y", 0.9387, 0.988, 0.6321], ["Y", 0.8142, 0.1679, 0.5479], ["O", 0.8554, 0.9536, 0.5641], ["O", 0.818, 0.1725, 0.6326], ["O", 0.469, 0.4986, 0.4915]]}, "structure_after_r2scan_melt": {"lattice_angstrom": [[10.88, 0.0, 0.0], [0.0, 10.88, 0.0], [0.0, 0.0, 30.685]], "sites_fractional": [["Si", 0.0015, 0.0378, 0.441], ["Si", 0.2202, 0.2382, 0.4408], ["Si", 0.9692, 0.4782, 0.4429], ["Si", 0.2567, 0.7777, 0.4454], ["Si", 0.4823, 0.9797, 0.4432], ["Si", 0.7538, 0.2809, 0.4439], ["Si", 0.5082, 0.5228, 0.4447], ["Si", 0.7279, 0.7186, 0.449], ["Si", 0.1173, 0.3784, 0.3977], ["Si", 0.3744, 0.1292, 0.4013], ["Si", 0.1172, 0.8835, 0.4006], ["Si", 0.3663, 0.632, 0.402], ["Si", 0.6164, 0.3837, 0.3987], ["Si", 0.864, 0.1383, 0.3971], ["Si", 0.6268, 0.8692, 0.4019], ["Si", 0.8644, 0.6227, 0.3991], ["Si", 0.9982, 0.2522, 0.353], ["Si", 0.2475, 0.0019, 0.3555], ["Si", 0.997, 0.7507, 0.3571], ["Si", 0.2499, 0.5026, 0.3547], ["Si", 0.5005, 0.2502, 0.3556], ["Si", 0.7479, 0.9974, 0.3547], ["Si", 0.4976, 0.7477, 0.3564], ["Si", 0.7486, 0.4978, 0.353], ["Si", 0.125, 0.125, 0.3102], ["Si", 0.375, 0.375, 0.3102], ["Si", 0.125, 0.625, 0.3102], ["Si", 0.375, 0.875, 0.3102], ["Si", 0.625, 0.125, 0.3102], ["Si", 0.875, 0.375, 0.3102], ["Si", 0.625, 0.625, 0.3102], ["Si", 0.875, 0.875, 0.3102], ["Si", 0.0, 0.0, 0.2659], ["Si", 0.25, 0.25, 0.2659], ["Si", 0.0, 0.5, 0.2659], ["Si", 0.25, 0.75, 0.2659], ["Si", 0.5, 0.0, 0.2659], ["Si", 0.75, 0.25, 0.2659], ["Si", 0.5, 0.5, 0.2659], ["Si", 0.75, 0.75, 0.2659], ["Si", 0.125, 0.375, 0.2216], ["Si", 0.375, 0.125, 0.2216], ["Si", 0.125, 0.875, 0.2216], ["Si", 0.375, 0.625, 0.2216], ["Si", 0.625, 0.375, 0.2216], ["Si", 0.875, 0.125, 0.2216], ["Si", 0.625, 0.875, 0.2216], ["Si", 0.875, 0.625, 0.2216], ["Si", 0.0, 0.25, 0.1773], ["Si", 0.25, 0.0, 0.1773], ["Si", 0.0, 0.75, 0.1773], ["Si", 0.25, 0.5, 0.1773], ["Si", 0.5, 0.25, 0.1773], ["Si", 0.75, 0.0, 0.1773], ["Si", 0.5, 0.75, 0.1773], ["Si", 0.75, 0.5, 0.1773], ["Si", 0.125, 0.125, 0.133], ["Si", 0.375, 0.375, 0.133], ["Si", 0.125, 0.625, 0.133], ["Si", 0.375, 0.875, 0.133], ["Si", 0.625, 0.125, 0.133], ["Si", 0.875, 0.375, 0.133], ["Si", 0.625, 0.625, 0.133], ["Si", 0.875, 0.875, 0.133], ["Si", 0.0012, 0.9955, 0.0874], ["Si", 0.2477, 0.2513, 0.0898], ["Si", 0.9982, 0.502, 0.0872], ["Si", 0.2535, 0.745, 0.0887], ["Si", 0.5016, 0.9987, 0.09], ["Si", 0.7494, 0.2534, 0.0879], ["Si", 0.4974, 0.5007, 0.0856], ["Si", 0.7508, 0.7529, 0.0875], ["Si", 0.1172, 0.3653, 0.0437], ["Si", 0.3722, 0.1223, 0.0483], ["Si", 0.1278, 0.8655, 0.0439], ["Si", 0.3663, 0.6185, 0.0386], ["Si", 0.6216, 0.3738, 0.0402], ["Si", 0.8657, 0.1168, 0.0447], ["Si", 0.6211, 0.8747, 0.045], ["Si", 0.8764, 0.6342, 0.0426], ["Si", 0.9676, 0.26, 0.0012], ["Si", 0.2653, 0.9862, 0.0039], ["Si", 0.0245, 0.728, 0.9965], ["Si", 0.2182, 0.503, 0.9961], ["Si", 0.5067, 0.2244, 0.0007], ["Si", 0.7178, 0.0173, 0.9988], ["Si", 0.4742, 0.7785, 0.9999], ["Si", 0.7691, 0.4921, 0.9993], ["O", 0.0275, 0.5277, 0.4878], ["O", 0.1709, 0.1547, 0.6085], ["O", 0.0186, 0.4396, 0.7738], ["O", 0.6344, 0.7978, 0.7411], ["O", 0.3749, 0.8276, 0.7605], ["Y", 0.9985, 0.6118, 0.6335], ["O", 0.2937, 0.5749, 0.5741], ["O", 0.7885, 0.6988, 0.6433], ["O", 0.1475, 0.0039, 0.694], ["O", 0.5719, 0.0996, 0.8686], ["O", 0.2236, 0.9239, 0.8301], ["Y", 0.2208, 0.1838, 0.7237], ["O", 0.2964, 0.368, 0.7457], ["O", 0.4635, 0.5963, 0.792], ["Y", 0.7502, 0.7437, 0.5741], ["O", 0.6009, 0.1301, 0.5748], ["Y", 0.4004, 0.1225, 0.6159], ["Y", 0.1518, 0.4961, 0.7208], ["Y", 0.4869, 0.2354, 0.5192], ["O", 0.5182, 0.4629, 0.8657], ["Y", 0.0215, 0.2874, 0.6294], ["O", 0.3264, 0.9307, 0.6031], ["O", 0.9165, 0.091, 0.647], ["O", 0.1463, 0.689, 0.7616], ["O", 0.7481, 0.9693, 0.9501], ["O", 0.8422, 0.9154, 0.5639], ["O", 0.1132, 0.1366, 0.4583], ["O", 0.1168, 0.9601, 0.5486], ["Y", 0.5048, 0.6566, 0.8913], ["Y", 0.4868, 0.6566, 0.723], ["O", 0.1143, 0.6092, 0.9799], ["O", 0.5541, 0.3271, 0.7837], ["Y", 0.5027, 0.5518, 0.555], ["Y", 0.9453, 0.079, 0.7188], ["O", 0.6837, 0.666, 0.8613], ["O", 0.4999, 0.7598, 0.5614], ["Y", 0.5132, 0.2656, 0.7148], ["O", 0.0427, 0.7701, 0.8559], ["O", 0.8823, 0.1281, 0.831], ["Y", 0.0111, 0.2832, 0.8166], ["O", 0.2077, 0.7423, 0.4939], ["O", 0.2631, 0.2915, 0.4888], ["O", 0.99, 0.7893, 0.9505], ["Y", 0.0033, 0.618, 0.8068], ["Y", 0.7039, 0.1833, 0.8037], ["O", 0.7803, 0.1932, 0.7351], ["O", 0.343, 0.0204, 0.8989], ["O", 0.0756, 0.334, 0.8803], ["O", 0.5336, 0.0219, 0.4898], ["Y", 0.7178, 0.1613, 0.635], ["Y", 0.3287, 0.4391, 0.6322], ["Y", 0.8563, 0.3952, 0.7311], ["Y", 0.884, 0.3893, 0.9156], ["Y", 0.8117, 0.7248, 0.7212], ["O", 0.3449, 0.243, 0.8541], ["Y", 0.2946, 0.7316, 0.8139], ["O", 0.9852, 0.2215, 0.9498], ["O", 0.9498, 0.5501, 0.878], ["O", 0.7592, 0.5417, 0.9498], ["Y", 0.3729, 0.4108, 0.8106], ["O", 0.1333, 0.4577, 0.6478], ["O", 0.6603, 0.3261, 0.667], ["Y", 0.9903, 0.8247, 0.5202], ["O", 0.9512, 0.5763, 0.7026], ["O", 0.9165, 0.8976, 0.7512], ["O", 0.7018, 0.5349, 0.5654], ["Y", 0.3772, 0.9083, 0.535], ["O", 0.8135, 0.661, 0.789], ["O", 0.5967, 0.0114, 0.788], ["O", 0.312, 0.5951, 0.6875], ["Y", 0.3991, 0.0444, 0.8251], ["Y", 0.157, 0.5415, 0.8946], ["Y", 0.2036, 0.4841, 0.5202], ["O", 0.7478, 0.2648, 0.8965], ["O", 0.6053, 0.1153, 0.9863], ["Y", 0.3536, 0.7358, 0.6238], ["O", 0.4272, 0.3492, 0.5735], ["Y", 0.663, 0.5142, 0.8068], ["O", 0.0875, 0.3617, 0.5569], ["O", 0.8072, 0.3698, 0.802], ["O", 0.7926, 0.7604, 0.494], ["Y", 0.6729, 0.8377, 0.8142], ["O", 0.3682, 0.8817, 0.4571], ["O", 0.2511, 0.4425, 0.9497], ["O", 0.8825, 0.4367, 0.6214], ["O", 0.2156, 0.5359, 0.8285], ["O", 0.6835, 0.23, 0.4871], ["O", 0.503, 0.5667, 0.6298], ["Y", 0.1833, 0.8848, 0.9008], ["O", 0.0591, 0.046, 0.8854], ["Y", 0.2161, 0.8201, 0.7131], ["O", 0.822, 0.8995, 0.86], ["Y", 0.0983, 0.9677, 0.6224], ["O", 0.9256, 0.0011, 0.4844], ["Y", 0.5115, 0.9549, 0.7248], ["O", 0.3555, 0.2625, 0.6668], ["O", 0.3479, 0.1064, 0.5418], ["Y", 0.1972, 0.1873, 0.9103], ["Y", 0.8588, 0.0777, 0.8999], ["O", 0.293, 0.6985, 0.8907], ["O", 0.554, 0.0941, 0.6707], ["O", 0.3902, 0.1112, 0.7505], ["O", 0.6756, 0.5416, 0.7199], ["Y", 0.8737, 0.4341, 0.5487], ["Y", 0.6914, 0.513, 0.6436], ["O", 0.9404, 0.6615, 0.5656], ["Y", 0.5349, 0.2825, 0.8942], ["O", 0.0792, 0.1273, 0.7752], ["Y", 0.0099, 0.9553, 0.818], ["O", 0.028, 0.2817, 0.7029], ["O", 0.6148, 0.6223, 0.4615], ["O", 0.8648, 0.3759, 0.4611], ["O", 0.1384, 0.7735, 0.6447], ["O", 0.4415, 0.2587, 0.9554], ["O", 0.5012, 0.8419, 0.8577], ["O", 0.5388, 0.7532, 0.9524], ["O", 0.877, 0.3819, 0.9934], ["O", 0.3775, 0.8938, 0.984], ["Y", 0.5213, 0.9618, 0.9171], ["O", 0.1904, 0.0423, 0.9641], ["Y", 0.8593, 0.7278, 0.8962], ["Y", 0.7692, 0.082, 0.5317], ["Y", 0.1549, 0.1635, 0.5381], ["O", 0.8523, 0.2329, 0.5657], ["O", 0.4254, 0.8216, 0.6795], ["O", 0.452, 0.4629, 0.4896]]}, "structure_after_r2scan": {"lattice_angstrom": [[10.88, 0.0, 0.0], [0.0, 10.88, 0.0], [0.0, 0.0, 30.685]], "sites_fractional": [["Si", 0.0097, 0.0315, 0.4425], ["Si", 0.2295, 0.2297, 0.441], ["Si", 0.9878, 0.4887, 0.4439], ["Si", 0.2761, 0.7828, 0.4438], ["Si", 0.4961, 0.9836, 0.4415], ["Si", 0.7681, 0.2912, 0.4455], ["Si", 0.5182, 0.5271, 0.445], ["Si", 0.7368, 0.7239, 0.45], ["Si", 0.1245, 0.3763, 0.3991], ["Si", 0.3789, 0.1247, 0.3996], ["Si", 0.1231, 0.8825, 0.401], ["Si", 0.3764, 0.6328, 0.4007], ["Si", 0.6244, 0.3862, 0.3998], ["Si", 0.8693, 0.1391, 0.4002], ["Si", 0.634, 0.8678, 0.4013], ["Si", 0.8746, 0.6259, 0.4008], ["Si", 0.9998, 0.2527, 0.354], ["Si", 0.2511, 0.0019, 0.3546], ["Si", 0.0008, 0.7516, 0.3562], ["Si", 0.2522, 0.5031, 0.3559], ["Si", 0.5023, 0.2532, 0.3556], ["Si", 0.751, 0.0013, 0.3563], ["Si", 0.5038, 0.7519, 0.3548], ["Si", 0.7523, 0.5035, 0.3542], ["Si", 0.125, 0.125, 0.3102], ["Si", 0.375, 0.375, 0.3102], ["Si", 0.125, 0.625, 0.3102], ["Si", 0.375, 0.875, 0.3102], ["Si", 0.625, 0.125, 0.3102], ["Si", 0.875, 0.375, 0.3102], ["Si", 0.625, 0.625, 0.3102], ["Si", 0.875, 0.875, 0.3102], ["Si", 0.0, 0.0, 0.2659], ["Si", 0.25, 0.25, 0.2659], ["Si", 0.0, 0.5, 0.2659], ["Si", 0.25, 0.75, 0.2659], ["Si", 0.5, 0.0, 0.2659], ["Si", 0.75, 0.25, 0.2659], ["Si", 0.5, 0.5, 0.2659], ["Si", 0.75, 0.75, 0.2659], ["Si", 0.125, 0.375, 0.2216], ["Si", 0.375, 0.125, 0.2216], ["Si", 0.125, 0.875, 0.2216], ["Si", 0.375, 0.625, 0.2216], ["Si", 0.625, 0.375, 0.2216], ["Si", 0.875, 0.125, 0.2216], ["Si", 0.625, 0.875, 0.2216], ["Si", 0.875, 0.625, 0.2216], ["Si", 0.0, 0.25, 0.1773], ["Si", 0.25, 0.0, 0.1773], ["Si", 0.0, 0.75, 0.1773], ["Si", 0.25, 0.5, 0.1773], ["Si", 0.5, 0.25, 0.1773], ["Si", 0.75, 0.0, 0.1773], ["Si", 0.5, 0.75, 0.1773], ["Si", 0.75, 0.5, 0.1773], ["Si", 0.125, 0.125, 0.133], ["Si", 0.375, 0.375, 0.133], ["Si", 0.125, 0.625, 0.133], ["Si", 0.375, 0.875, 0.133], ["Si", 0.625, 0.125, 0.133], ["Si", 0.875, 0.375, 0.133], ["Si", 0.625, 0.625, 0.133], ["Si", 0.875, 0.875, 0.133], ["Si", 0.0003, 0.9963, 0.0873], ["Si", 0.2491, 0.2499, 0.089], ["Si", 0.0004, 0.4982, 0.0878], ["Si", 0.2544, 0.7439, 0.0888], ["Si", 0.5023, 0.9981, 0.0902], ["Si", 0.747, 0.251, 0.087], ["Si", 0.5018, 0.4977, 0.0856], ["Si", 0.7526, 0.7484, 0.0876], ["Si", 0.1215, 0.3658, 0.0431], ["Si", 0.3739, 0.121, 0.0476], ["Si", 0.1291, 0.8665, 0.0452], ["Si", 0.3731, 0.6189, 0.0403], ["Si", 0.6239, 0.3735, 0.038], ["Si", 0.8664, 0.1159, 0.0434], ["Si", 0.6232, 0.8723, 0.0449], ["Si", 0.8798, 0.6276, 0.042], ["Si", 0.9737, 0.2546, 0.0004], ["Si", 0.2698, 0.9787, 0.0041], ["Si", 0.0308, 0.7277, 0.9973], ["Si", 0.2266, 0.505, 0.9979], ["Si", 0.5061, 0.2189, 0.9994], ["Si", 0.7205, 0.0135, 0.9978], ["Si", 0.4798, 0.7727, 0.9998], ["Si", 0.7773, 0.4869, 0.9964], ["O", 0.0505, 0.5493, 0.4869], ["O", 0.1838, 0.1459, 0.6085], ["O", 0.0344, 0.426, 0.7734], ["O", 0.6556, 0.7687, 0.7368], ["O", 0.3932, 0.8398, 0.7653], ["Y", 0.0202, 0.5973, 0.6312], ["O", 0.2929, 0.5615, 0.5771], ["O", 0.8131, 0.6757, 0.6426], ["O", 0.1685, 0.9899, 0.694], ["O", 0.5885, 0.0827, 0.8655], ["O", 0.2412, 0.8971, 0.8292], ["Y", 0.2526, 0.1643, 0.7233], ["O", 0.2789, 0.3427, 0.7519], ["O", 0.4854, 0.5779, 0.788], ["Y", 0.773, 0.7371, 0.5754], ["O", 0.5961, 0.1329, 0.5709], ["Y", 0.4248, 0.1057, 0.6142], ["Y", 0.1643, 0.4832, 0.7204], ["Y", 0.4906, 0.2285, 0.5184], ["O", 0.5393, 0.4459, 0.865], ["Y", 0.0298, 0.2692, 0.6304], ["O", 0.3327, 0.919, 0.6083], ["O", 0.9427, 0.0617, 0.6474], ["O", 0.169, 0.6733, 0.7616], ["O", 0.7546, 0.9653, 0.9491], ["O", 0.7696, 0.9343, 0.577], ["O", 0.1231, 0.1272, 0.4588], ["O", 0.138, 0.9354, 0.5473], ["Y", 0.5271, 0.6345, 0.8929], ["Y", 0.5164, 0.6217, 0.7183], ["O", 0.1257, 0.6137, 0.9825], ["O", 0.5764, 0.3111, 0.7818], ["Y", 0.5119, 0.5448, 0.5558], ["Y", 0.9599, 0.0655, 0.7194], ["O", 0.704, 0.6495, 0.8609], ["O", 0.48, 0.7422, 0.5612], ["Y", 0.5752, 0.2316, 0.7106], ["O", 0.0582, 0.7543, 0.8568], ["O", 0.9035, 0.109, 0.8282], ["Y", 0.0344, 0.2627, 0.8141], ["O", 0.2262, 0.7443, 0.4921], ["O", 0.2788, 0.2815, 0.4879], ["O", 0.9953, 0.788, 0.9509], ["Y", 0.0224, 0.6003, 0.8074], ["Y", 0.7197, 0.1644, 0.8064], ["O", 0.7844, 0.1753, 0.736], ["O", 0.3606, 0.0027, 0.8964], ["O", 0.0916, 0.3175, 0.8799], ["O", 0.5667, 0.04, 0.4833], ["Y", 0.7459, 0.106, 0.6244], ["Y", 0.3471, 0.4192, 0.6343], ["Y", 0.8705, 0.3767, 0.7315], ["Y", 0.8992, 0.3741, 0.9119], ["Y", 0.8405, 0.7087, 0.7189], ["O", 0.3644, 0.2337, 0.8561], ["Y", 0.3219, 0.7089, 0.8146], ["O", 0.992, 0.2061, 0.9507], ["O", 0.9736, 0.5386, 0.8796], ["O", 0.7649, 0.5308, 0.946], ["Y", 0.3905, 0.3863, 0.808], ["O", 0.1493, 0.4314, 0.6469], ["O", 0.7068, 0.2897, 0.6572], ["Y", 0.0262, 0.7952, 0.512], ["O", 0.9696, 0.5546, 0.7003], ["O", 0.9365, 0.878, 0.7504], ["O", 0.713, 0.5253, 0.5633], ["Y", 0.3464, 0.8848, 0.5378], ["O", 0.8327, 0.6376, 0.7866], ["O", 0.6239, 0.9867, 0.7863], ["O", 0.335, 0.5638, 0.6891], ["Y", 0.4218, 0.0072, 0.82], ["Y", 0.1787, 0.5286, 0.8946], ["Y", 0.2178, 0.4628, 0.5229], ["O", 0.7639, 0.2446, 0.8936], ["O", 0.6075, 0.1109, 0.9849], ["Y", 0.3644, 0.7163, 0.6251], ["O", 0.421, 0.3441, 0.5699], ["Y", 0.6798, 0.4935, 0.808], ["O", 0.0816, 0.3367, 0.5479], ["O", 0.8262, 0.3521, 0.8042], ["O", 0.8045, 0.765, 0.4948], ["Y", 0.6985, 0.8129, 0.8121], ["O", 0.3843, 0.8868, 0.4591], ["O", 0.2639, 0.4423, 0.9523], ["O", 0.9075, 0.4298, 0.6119], ["O", 0.2379, 0.5178, 0.8294], ["O", 0.709, 0.2554, 0.4927], ["O", 0.5208, 0.5471, 0.6301], ["Y", 0.2033, 0.8697, 0.9002], ["O", 0.0828, 0.0321, 0.883], ["Y", 0.2413, 0.81, 0.716], ["O", 0.8385, 0.8848, 0.8598], ["Y", 0.1226, 0.9504, 0.6248], ["O", 0.9424, 0.9855, 0.4869], ["Y", 0.5365, 0.9302, 0.723], ["O", 0.3959, 0.2447, 0.6679], ["O", 0.3568, 0.0874, 0.5392], ["Y", 0.2252, 0.1728, 0.9085], ["Y", 0.8819, 0.0628, 0.8988], ["O", 0.3165, 0.6862, 0.8911], ["O", 0.58, 0.0584, 0.6661], ["O", 0.4241, 0.0966, 0.7479], ["O", 0.6949, 0.5042, 0.7157], ["Y", 0.8696, 0.3785, 0.5448], ["Y", 0.7173, 0.484, 0.6399], ["O", 0.9707, 0.7081, 0.5694], ["Y", 0.5479, 0.263, 0.8932], ["O", 0.1058, 0.1062, 0.7743], ["Y", 0.0346, 0.9397, 0.8168], ["O", 0.0271, 0.262, 0.7021], ["O", 0.6243, 0.6259, 0.4625], ["O", 0.8811, 0.3876, 0.4625], ["O", 0.1603, 0.7524, 0.6489], ["O", 0.4412, 0.2489, 0.9533], ["O", 0.5212, 0.822, 0.8556], ["O", 0.545, 0.7459, 0.9529], ["O", 0.8831, 0.3758, 0.9891], ["O", 0.3783, 0.8812, 0.9854], ["Y", 0.5407, 0.9437, 0.9133], ["O", 0.2014, 0.0313, 0.9621], ["Y", 0.8794, 0.7134, 0.8964], ["Y", 0.7544, 0.0559, 0.5237], ["Y", 0.1637, 0.1445, 0.5382], ["O", 0.8596, 0.1915, 0.5664], ["O", 0.435, 0.7911, 0.6839], ["O", 0.4569, 0.4672, 0.4887]]}, "definitions": "The barrier for holes is the channel's valence edge less the insulator's, and that for electrons is the insulator's conduction edge less the channel's. By our own rule, the glass's valence edge passes over one filled level for every 20 anions, which in oxides usually puts it 0.2 to 0.7 eV under the highest, and with nitrogen can put it further. Its conduction edge passes over up to as many empty levels that are spread over fewer than ten atoms.", "notes_on_the_results": {"caveats": ["Half or more of this design's stacks partly crystallised, so its mean barriers aren't those of a wholly amorphous insulator."]}, "run_times": ["r²SCAN and HSE06 on the channel's crystal in our DFT code (8 atoms): 26 s on 16 vCPUs (Intel Xeon).", "melt, quench and vibrations of the glass with PET-MAD, 6 runs (100 atoms): 794 to 1,457 s each on 4 vCPUs (AMD EPYC, Intel Xeon).", "r²SCAN relaxation of the glass in our DFT code, 6 runs (100 atoms): 71 to 793 s each on 16 vCPUs (AMD EPYC, Intel Xeon).", "levels of the glass in our DFT code, once with HSE06 and twice with dielectric-dependent PBE0, 6 runs (100 atoms): 268 to 374 s each on 16 vCPUs (AMD EPYC, Intel Xeon).", "melt and quench of the insulator on the channel with PET-MAD, 10 runs (214 atoms): 526 to 1,783 s each on 16 vCPUs (AMD EPYC, Intel Xeon).", "r²SCAN dynamics of the stack in our DFT code, 390 runs (214 atoms): 381 to 2,705 s each on 16 vCPUs (AMD EPYC, Intel Xeon).", "r²SCAN relaxation of the stack in our DFT code, 20 runs (214 atoms): 92 to 303 s each on 16 vCPUs (AMD EPYC, Intel Xeon)."]}